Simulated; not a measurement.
{"formula": "BaSe2", "space_group": "I4_1/amd", "property": "one free layer's structure and bands, and the energy to peel it off the crystal", "method": {"name": "r²SCAN+rVV10, with HSE06 for the gap that is marked so", "program": "dft", "known_error": "In our tests its exfoliation energies lay within the wide scatter of measurements for three crystals and 35% under the one measurement for a fourth, the gaps of 11 monolayers were on average a fifth narrower than tunnelling spectra give on a substrate (which itself narrows them), and the ionisation energies of three dichalcogenides were within 0.15 eV of the usual values on a substrate, so that with the narrow gaps their affinities came out 0.4 to 0.6 eV too large, while wide-gap BN's ionisation energy was 1.5 eV too small. Those tests were all without HSE06."}, "notes": ["The layer's values leave out spin–orbit coupling.", "The shortest contact between the crystal's layers is Se–Se.", "The layer was relaxed with about 14 Å of vacuum between its images, keeping its symmetry, and wasn't tested for distortions or unstable vibrations. Its cell is converged to about 0.3% by its stress, with any steps made between relaxations in fixed cells.", "The space group and the ground state are the bulk crystal's, as are the sizes of the errors in the later notes, though their warnings about the method hold for the layer too."], "caution": "Some of these results are doubtful; see the notes after them.", "structure": {"free_layer": {"layer_group_in_its_standard_setting": "p4/mmm", "cell": {"a": 4.408, "b": 4.408, "gamma": 90.0}, "columns": ["element", "x", "y", "height_Å"], "atoms": [["Ba", 0.0, 0.0, 0.0], ["Se", 0.5, 0.5, -1.201], ["Se", 0.5, 0.5, 1.201]], "relaxed_in": "r²SCAN+rVV10"}, "bulk_crystal": {"origin_choice": 2, "cell": {"a": 4.408, "c": 20.291}, "sites": [["Ba", "4a", 0, 0.75, 0.125], ["Se", "8e", 0, 0.25, 0.3151]], "relaxed_in": "r²SCAN+rVV10", "starting_structure": "a calculated one from the Alexandria database"}}, "values": {"exfoliation_energy_meV_per_Å2": 20.5, "exfoliation_energy_meV_per_atom": 133, "exfoliation_energy_from_a_better_stacking_meV_per_Å2": 21.6, "layer_band_gap_eV": 1.94, "layer_gap_is_direct": false, "layer_least_direct_gap_eV": 2.31, "layer_valence_top_at": "X", "layer_conduction_bottom_at": "Γ", "layer_band_gap_hse06_eV": 2.45, "layer_ionisation_energy_eV": 4.8, "layer_electron_affinity_eV": 2.86, "layer_magnetic_order": "none", "layer_thickness_between_outermost_nuclei_Å": 2.4, "layer_strain_when_freed_percent": 0.0, "layer_spacing_in_the_crystal_Å": 5.07, "shortest_contact_between_layers_Å": 3.44}, "ground_state": {"method": "r²SCAN+rVV10", "program": "dft", "energy_above_hull_meV_per_atom": 63, "magnetic_order": "none"}, "notes_on_the_results": {"notes": ["By an estimate from runs of rigid layers, the crystal would gain 1.1 meV/Å² by sliding its layers to another stacking.", "Where the edges lie is less sure than the gap, since other valleys may come close.", "In HSE06, by the DFT code, at the same positions and without spin–orbit coupling, the layer's gap is 2.45 eV, indirect by 0.39 eV. The crystal's gap in HSE06 is 1.53 eV.", "The remaining notes are on the crystal's structure and ground state.", "Another structure of this formula, a measured one (COD 7221479) in space group C2/c, lies 52 meV per atom below the crystal.", "At its size, the gap in r²SCAN+rVV10 is typically 20 to 40% too narrow, by our tests, and can be under half the real one."]}, "run_times": {"this_property": ["r²SCAN+rVV10 single point, 13 runs: from 5 s (3 atoms, 25 k-points, cell with vacuum) to 58 s (6 atoms, 196 k-points) on 4 vCPUs, summing to 4.8 min.", "r²SCAN+rVV10 single point, 6 runs (6 atoms, 196 k-points): 7 to 11 s each on 16 vCPUs (AMD EPYC), summing to 50 s.", "r²SCAN+rVV10 relaxation in a fixed cell, 2 runs (3 atoms, 49 k-points, cell with vacuum, 4 steps): 11 to 12 s each on 4 vCPUs.", "r²SCAN+rVV10 single point with band energies, 2 runs (3 atoms, 25 k-points, cell with vacuum): 8 s (bands at 25 k-points) and 12 s (bands at 43 k-points) on 4 vCPUs (AMD EPYC).", "HSE06 single point with band energies, 2 runs: 12 s (6 atoms, 72 k-points, bands at 3 k-points) and 13 s (3 atoms, 36 k-points, bands at 2 k-points) on 16 vCPUs (AMD EPYC).", "Together these used 42 vCPU-minutes."]}}